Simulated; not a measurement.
{"formula": "Ba3MgTa2O9", "space_group": "P-3m1", "property": "point defect", "of": {"defect": "Tb on Ba's site", "site": ["Ba", "1a", 0, 0, 0]}, "method": {"name": "HSE06 supercell at one k-point, with the atoms held where r²SCAN left them after a search in PBEsol, and corrected for its size, with the 4f electrons of Tb held in the core, as many as Tb³⁺ has", "program": "VASP 6.6.1, with our DFT code for the band gap and the permittivities, and pydefect 0.10.1 for the correction", "known_error": "This sort of defect wasn't checked systematically, but donors' levels deeper than 0.1 eV were 0.3 eV from measured ones on average, and anion vacancies' 0.5 eV; any level at which the 4f shell of Tb gains or loses an electron is missing, and so is any charge that needs one."}, "notes": ["Only the nearest neighbours are listed, so longer bonds may be left out.", "In such a compound of Ta, HSE06's gap may be too wide as well as too narrow, and the levels' depths err with it.", "The remaining notes are on the crystal's structure and ground state.", "In a wide-gap oxide of Ti, V, Nb, Ta, Mo or W, the gap in r²SCAN is typically 0 to 15% below the measured edge of absorption, by our tests."], "caution": "Some of these results are doubtful; see the notes after them.", "structure": {"cell": {"a": 5.781, "c": 7.103}, "sites": [["Ba", "1a", 0, 0, 0], ["Ba", "2d", "1/3", "2/3", 0.3363], ["Mg", "1b", 0, 0, 0.5], ["Ta", "2d", "1/3", "2/3", 0.823], ["O", "3e", 0.5, 0, 0], ["O", "6i", 0.1719, 0.8281, 0.6752]], "relaxed_in": "r²SCAN", "starting_structure": "a measured one from the Crystallography Open Database"}, "values": {"host_band_gap_eV": 4.86, "stable_charges": [1, 0], "further_charges_may_be_stable": true, "transition_levels": [{"charges": "+1/0", "above_valence_band_eV": null, "below_conduction_band_eV": null}]}, "ground_state": {"method": "r²SCAN", "program": "our DFT code", "energy_above_hull_meV_per_atom": 0, "magnetic_order": "none"}, "notes_on_the_results": {"notes": ["Charges from +1 to −1 were calculated, in a supercell of 90 atoms whose images lie 10.0 Å apart. There, at one mean-value k-point, away from Γ, VASP relaxed 13 defect structures with PBEsol, and then, with r²SCAN, the best at each charge that the defect held. A relaxation stops, often at its first step in the second functional, once it is predicted to gain under 4 meV more in the first or 8 meV in the second, and that gain is counted. One that runs out of steps may have up to 50 meV left. The size correction (after Kumagai and Oba) uses a static permittivity of 23 to 30 by axis. Of two sites it is on the one that is lowest at a charge of +1, by 0.04 eV in PBEsol. Its other charges were started only there, and on another site its levels may differ.", "VASP then ran HSE06 on three of the defect's structures and on the perfect cell, with the atoms held. Those are the states that were stable in r²SCAN or might become so, and the hybrid hasn't tested any other charge. The valence-band top is the perfect cell's highest level, moved by r²SCAN's step from its k-point to the true top, and the gap of 4.9 eV is HSE06's by our DFT code. These values leave out spin–orbit coupling, which narrows the ground state's gap by 0.09 eV.", "As the Fermi level rises through the gap, the defect's charge goes from +1 to 0. (+1/0) isn't settled: at a charge of 0, the study in r²SCAN, with self-interaction taken out, traps its electron, and the hybrid binds it less than that study does, and by under 0.6 eV if at all, on a structure from that study. It isn't known whether the defect can turn negative.", "Counting from the valence-band top, the study from r²SCAN's energies, in the same gap, has (+1/0) at 4.43 eV. That study's energy at a charge of 0 isn't plain r²SCAN's, whose self-interaction tends to spread a carrier. The trapped electron's energy is taken from its orbital, as calculated in the same structure without that carrier. Not all of that study's levels are settled.", "At a charge of +1, it has 7 O at 2.29 to 2.83 Å, where Ba had 12 O at 2.88 Å (of which 5 O are now 3.12 to 3.39 Å away), and lies 0.6 Å off the site.", "With self-interaction taken out, the study in r²SCAN traps an electron 0.43 eV from the conduction-band bottom, at a charge of 0. Methods can differ by half an eV or more on such a carrier, even on one structure.", "The 4f electrons of Tb are held in the core, so any band edge, level or trapping that they would bring is left out. At a charge of −1 the extra electrons spread widely from each of the search's usual starting structures that settled in PBEsol, whose conduction band lies too low. So four distorted starting structures were relaxed again at a k-point where that band lies 0.14 eV higher. None gave a settled structure with those electrons localised in the gap. A DX centre isn't ruled out.", "These further numbers aren't settled. A state at a charge of 0 isn't counted, since a carrier is bound less than in r²SCAN with its self-interaction taken out. If it is counted, then by HSE06's own states, at +1 and 0, (+1/0) lies 0.09 eV below the conduction-band bottom.", "No starting structure put a second electron into the first one's distortion, so a state with two may lie lower than any here, which would deepen its level or add one."]}, "run_times": {"this_property": ["Our DFT code, r²SCAN single point (15 atoms, 4×4×4 k-mesh): 9 s on 4 vCPUs (AMD EPYC).", "Our DFT code, HSE06 single point with band energies (15 atoms, 36 k-points, bands at 1 k-point): 26 s on 16 vCPUs (AMD EPYC).", "Our DFT code, r²SCAN single point with band energies (15 atoms, 100 k-points, bands at 4 k-points): 12 s on 4 vCPUs (AMD EPYC).", "Our DFT code, r²SCAN DFPT Γ-point phonons, permittivity and Born charges with their ground state (15 atoms, 4×4×4 k-mesh, further k-points of its own for the field's response): 30 s on 16 vCPUs (AMD EPYC).", "pydefect, finite-size charge corrections, 24 runs: 2 to 5 s each on 4 vCPUs, summing to 68 s.", "Its runs, timed or not, include those on the perfect crystal, and the semilocal search for the defect's structures."]}}